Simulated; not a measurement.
{"material": "amorphous Al₀.₅Ta₀.₅O₁.₇₁N₀.₁₉ on monolayer MoSe₂", "family": "amorphous insulators on monolayer channels", "design": {"channel": "MoSe2", "host": "Ta", "guest": "Al", "share": 0.5, "nitrogen": 0.1}, "what": "one cell of amorphous Al₀.₅Ta₀.₅O₁.₇₁N₀.₁₉", "formula": "Al19Ta19N8O64", "method": "Quenched from the melt with the learned potential PET-MAD, which also gave the vibrations, and relaxed with its cell in r²SCAN (our DFT code). The gap with vibrations is from one snapshot, so its difference from the gap at rest is noisy. A gap is at Γ. It passes over one filled level for every 20 anions, and up to as many empty ones that are spread over fewer than ten atoms. The optical permittivity is from r²SCAN in VASP.", "check_against_measurements": {"summary": "This method failed its check, against 20 barriers for holes by photoemission on MoS₂ and WS₂ of one or more layers. A change of insulator was 1.31 eV off (root mean square), where 0.5 was allowed and predicting no change gives 1.28. The values were 1.0 eV off, and the worst, one each of TiO₂ and ZnO, 2.5 eV. Three changes of channel on silica were 0.95 eV off, against 0.57. Six conduction edges by internal photoemission were from 0.4 eV too low to 1.4 eV too high. These figures are from before hydrogen was tethered to the anions in the melt. The channel's gap, which the barrier for electrons subtracts, is unchecked, as are the density, the permittivity and the bonds.", "properties": {}}, "caveats": ["By our own rule, a cell is partly crystallised if its cations' strongest Bragg peak is over half a perfect crystal's. Glassy ones have 0.15 to 0.4 of it, and some lie between.", "The hybrid's gaps of these glasses can miss those of real films by about 2 eV either way. Silica's is 9.9 eV against a measured 8.9 (Afanas'ev and Stesmans, 2000)."], "quench_ps": 13.8, "partly_crystallised": false, "density_g_cm3": 5.754, "optical_permittivity_zz": 3.621, "gap_ev": {"r2scan": 3.707, "hse06": 4.728, "dielectric_dependent_pbe0": 5.727, "dielectric_dependent_pbe0_with_vibrations": 5.503}, "cations": {"Al": {"anions_around": 4.263, "median_bond_angstrom": 1.8}, "Ta": {"anions_around": 5.632, "median_bond_angstrom": 1.983}}, "largest_force_left_ev_angstrom": 0.028, "structure_from_learned_potential": {"lattice_angstrom": [[11.377, 0.0, 0.0], [0.0, 11.377, 0.0], [0.0, 0.0, 11.377]], "sites_fractional": [["O", 0.3359, 0.5554, 0.9838], ["O", 0.4541, 0.1407, 0.8261], ["O", 0.6564, 0.3984, 0.8219], ["O", 0.8151, 0.5855, 0.9874], ["O", 0.634, 0.0475, 0.1512], ["Al", 0.1893, 0.6081, 0.9953], ["O", 0.0479, 0.3138, 0.317], ["O", 0.0097, 0.401, 0.7713], ["O", 0.3561, 0.4458, 0.5468], ["Ta", 0.5217, 0.3782, 0.2441], ["N", 0.8373, 0.0267, 0.5675], ["Al", 0.0435, 0.7191, 0.4912], ["O", 0.9679, 0.1896, 0.6534], ["O", 0.0554, 0.9705, 0.0257], ["Ta", 0.3257, 0.5538, 0.4242], ["O", 0.6285, 0.3177, 0.3505], ["Al", 0.3999, 0.7357, 0.679], ["Ta", 0.3422, 0.7931, 0.1891], ["Al", 0.7216, 0.4791, 0.7053], ["Ta", 0.1509, 0.9877, 0.3392], ["Al", 0.5778, 0.6608, 0.5402], ["O", 0.6212, 0.3849, 0.1139], ["O", 0.503, 0.8369, 0.2328], ["Al", 0.783, 0.3124, 0.3308], ["O", 0.0564, 0.1813, 0.8959], ["O", 0.2587, 0.7926, 0.6579], ["O", 0.2252, 0.9034, 0.8733], ["O", 0.1249, 0.8591, 0.4655], ["O", 0.8504, 0.2324, 0.4441], ["O", 0.1013, 0.9665, 0.6717], ["O", 0.2031, 0.2463, 0.7071], ["Al", 0.8954, 0.716, 0.7278], ["O", 0.8073, 0.3719, 0.6237], ["O", 0.3191, 0.6861, 0.3077], ["N", 0.8279, 0.0381, 0.0287], ["O", 0.3838, 0.7766, 0.0305], ["Ta", 0.0518, 0.4869, 0.3831], ["Ta", 0.6397, 0.8149, 0.7589], ["Ta", 0.9211, 0.4887, 0.9132], ["O", 0.613, 0.6731, 0.8402], ["O", 0.0586, 0.0932, 0.4576], ["O", 0.8566, 0.352, 0.9758], ["O", 0.112, 0.1161, 0.2056], ["O", 0.1843, 0.7116, 0.1183], ["O", 0.5935, 0.5254, 0.6258], ["Ta", 0.205, 0.2796, 0.2413], ["O", 0.895, 0.775, 0.4336], ["Al", 0.3776, 0.1069, 0.4242], ["O", 0.1676, 0.6763, 0.8585], ["O", 0.6427, 0.9782, 0.8141], ["O", 0.6287, 0.8844, 0.4455], ["N", 0.8592, 0.5606, 0.7482], ["O", 0.5043, 0.0786, 0.3487], ["Ta", 0.9103, 0.8845, 0.9942], ["Al", 0.8121, 0.2074, 0.6], ["N", 0.956, 0.8202, 0.8435], ["Ta", 0.4559, 0.6589, 0.9327], ["Ta", 0.6653, 0.9856, 0.983], ["Al", 0.2259, 0.9233, 0.5844], ["O", 0.753, 0.6635, 0.2116], ["O", 0.8534, 0.4525, 0.3337], ["O", 0.0594, 0.5232, 0.9947], ["Ta", 0.1197, 0.8106, 0.784], ["Ta", 0.8261, 0.6229, 0.3482], ["O", 0.4202, 0.6559, 0.5187], ["Ta", 0.5982, 0.2469, 0.8112], ["O", 0.0564, 0.8854, 0.2592], ["N", 0.5444, 0.7896, 0.6303], ["O", 0.4095, 0.1957, 0.542], ["Ta", 0.5964, 0.9592, 0.2944], ["Al", 0.9423, 0.4583, 0.6343], ["O", 0.437, 0.8195, 0.8238], ["O", 0.6585, 0.1974, 0.9588], ["Al", 0.7376, 0.2973, 0.0546], ["O", 0.3292, 0.0229, 0.6993], ["O", 0.0287, 0.7333, 0.6466], ["O", 0.1756, 0.2843, 0.0832], ["Al", 0.9928, 0.0432, 0.5982], ["Al", 0.059, 0.2571, 0.7633], ["Ta", 0.1303, 0.1179, 0.0264], ["Al", 0.4482, 0.4771, 0.6691], ["Al", 0.7128, 0.6761, 0.0572], ["Al", 0.0519, 0.7421, 0.1953], ["O", 0.2809, 0.0851, 0.9786], ["O", 0.4622, 0.5089, 0.3198], ["O", 0.7946, 0.2355, 0.1921], ["O", 0.217, 0.4427, 0.3199], ["Al", 0.7914, 0.0791, 0.1793], ["O", 0.2955, 0.9836, 0.4621], ["N", 0.0083, 0.6253, 0.2971], ["Ta", 0.3759, 0.9781, 0.8745], ["O", 0.1649, 0.5996, 0.4712], ["N", 0.7788, 0.9866, 0.3102], ["O", 0.6837, 0.1897, 0.6891], ["O", 0.9369, 0.7656, 0.0994], ["Al", 0.0064, 0.2418, 0.4535], ["O", 0.6953, 0.6384, 0.4461], ["O", 0.7773, 0.7935, 0.6682], ["O", 0.3816, 0.2981, 0.2176], ["O", 0.0386, 0.3757, 0.5276], ["Ta", 0.3533, 0.1928, 0.6918], ["O", 0.9495, 0.5688, 0.5083], ["O", 0.2566, 0.1619, 0.349], ["Ta", 0.7925, 0.9105, 0.4604], ["O", 0.5645, 0.626, 0.05], ["O", 0.4899, 0.9773, 0.992], ["O", 0.4058, 0.5979, 0.7586], ["O", 0.2776, 0.9361, 0.232], ["O", 0.4547, 0.3334, 0.7357], ["N", 0.7229, 0.8302, 0.9957]]}, "structure_after_r2scan": {"lattice_angstrom": [[11.405, 0.028, -0.014], [0.028, 11.184, -0.082], [-0.014, -0.082, 11.508]], "sites_fractional": [["O", 0.3374, 0.5514, 0.9778], ["O", 0.4532, 0.1456, 0.8278], ["O", 0.6601, 0.4007, 0.8196], ["O", 0.8137, 0.5836, 0.9854], ["O", 0.6363, 0.0459, 0.1539], ["Al", 0.1908, 0.6053, 0.99], ["O", 0.0465, 0.3202, 0.3165], ["O", 0.0083, 0.3965, 0.7701], ["O", 0.3598, 0.4502, 0.5458], ["Ta", 0.5178, 0.3716, 0.2383], ["N", 0.8351, 0.0225, 0.5603], ["Al", 0.0429, 0.724, 0.499], ["O", 0.9628, 0.1844, 0.6555], ["O", 0.0565, 0.9674, 0.0306], ["Ta", 0.3347, 0.558, 0.4229], ["O", 0.6128, 0.3001, 0.3466], ["Al", 0.4024, 0.7431, 0.6828], ["Ta", 0.3413, 0.7912, 0.1861], ["Al", 0.723, 0.481, 0.7037], ["Ta", 0.1532, 0.9841, 0.342], ["Al", 0.5831, 0.6711, 0.5408], ["O", 0.6234, 0.3809, 0.1158], ["O", 0.5029, 0.8295, 0.2266], ["Al", 0.767, 0.3061, 0.3332], ["O", 0.0633, 0.1755, 0.8927], ["O", 0.2599, 0.7948, 0.6592], ["O", 0.2248, 0.9131, 0.8714], ["O", 0.124, 0.8625, 0.472], ["O", 0.8455, 0.2316, 0.442], ["O", 0.1013, 0.9715, 0.6719], ["O", 0.2025, 0.2471, 0.7027], ["Al", 0.8975, 0.7182, 0.7321], ["O", 0.807, 0.372, 0.6216], ["O", 0.3181, 0.6882, 0.3068], ["N", 0.831, 0.038, 0.0361], ["O", 0.378, 0.7792, 0.026], ["Ta", 0.0636, 0.4895, 0.3919], ["Ta", 0.6423, 0.8177, 0.7637], ["Ta", 0.9198, 0.4844, 0.9108], ["O", 0.612, 0.6729, 0.8394], ["O", 0.0547, 0.0928, 0.4538], ["O", 0.8592, 0.3467, 0.9775], ["O", 0.1151, 0.1141, 0.2089], ["O", 0.1856, 0.7019, 0.1186], ["O", 0.5978, 0.5301, 0.6211], ["Ta", 0.204, 0.2781, 0.2425], ["O", 0.9033, 0.7754, 0.4303], ["Al", 0.3775, 0.1076, 0.425], ["O", 0.1737, 0.6797, 0.858], ["O", 0.6467, 0.9842, 0.8187], ["O", 0.6183, 0.8938, 0.4455], ["N", 0.8603, 0.5607, 0.7488], ["O", 0.4953, 0.0775, 0.3388], ["Ta", 0.9114, 0.8819, 0.9985], ["Al", 0.8112, 0.2049, 0.5983], ["N", 0.9595, 0.8223, 0.8466], ["Ta", 0.4542, 0.6596, 0.9301], ["Ta", 0.6679, 0.9895, 0.9863], ["Al", 0.2273, 0.9278, 0.5881], ["O", 0.7497, 0.6685, 0.2083], ["O", 0.8099, 0.4553, 0.3362], ["O", 0.0592, 0.5231, 0.9868], ["Ta", 0.1222, 0.8148, 0.7858], ["Ta", 0.8224, 0.6217, 0.3418], ["O", 0.4276, 0.6642, 0.5142], ["Ta", 0.6014, 0.2472, 0.8105], ["O", 0.0656, 0.8731, 0.263], ["N", 0.5461, 0.798, 0.636], ["O", 0.4128, 0.1943, 0.5438], ["Ta", 0.5917, 0.955, 0.2932], ["Al", 0.9427, 0.4568, 0.6348], ["O", 0.4373, 0.8235, 0.8266], ["O", 0.6621, 0.197, 0.9569], ["Al", 0.7418, 0.293, 0.0576], ["O", 0.3315, 0.0245, 0.7014], ["O", 0.0294, 0.7347, 0.6514], ["O", 0.1644, 0.2856, 0.0871], ["Al", 0.991, 0.0395, 0.5921], ["Al", 0.0592, 0.25, 0.7611], ["Ta", 0.1305, 0.1177, 0.0274], ["Al", 0.4532, 0.48, 0.6653], ["Al", 0.7106, 0.6753, 0.0549], ["Al", 0.0525, 0.7293, 0.1955], ["O", 0.2845, 0.088, 0.9883], ["O", 0.4646, 0.5061, 0.3194], ["O", 0.7947, 0.2326, 0.1959], ["O", 0.2245, 0.4409, 0.3266], ["Al", 0.7913, 0.0732, 0.1865], ["O", 0.295, 0.9837, 0.4641], ["N", 0.0002, 0.6069, 0.2899], ["Ta", 0.3776, 0.9859, 0.8786], ["O", 0.17, 0.6077, 0.4693], ["N", 0.7758, 0.9763, 0.3119], ["O", 0.6834, 0.1885, 0.6873], ["O", 0.9391, 0.7619, 0.1012], ["Al", 0.0007, 0.2417, 0.4441], ["O", 0.7019, 0.6673, 0.4483], ["O", 0.7782, 0.7938, 0.6724], ["O", 0.3761, 0.2947, 0.2087], ["O", 0.0353, 0.3718, 0.5264], ["Ta", 0.3544, 0.1966, 0.691], ["O", 0.9551, 0.5701, 0.5096], ["O", 0.2553, 0.165, 0.3547], ["Ta", 0.7858, 0.9006, 0.4611], ["O", 0.5621, 0.6273, 0.0473], ["O", 0.4931, 0.9814, 0.9935], ["O", 0.4076, 0.6011, 0.7551], ["O", 0.2812, 0.9372, 0.2338], ["O", 0.4588, 0.3369, 0.7348], ["N", 0.7253, 0.83, 0.992]]}, "run_times": ["r²SCAN and HSE06 on the channel in our DFT code, 2 runs (3 to 12 atoms): 10 to 58 s each on 16 vCPUs (AMD EPYC).", "melt, quench and vibrations of the glass with PET-MAD, 6 runs (110 atoms): 1,590 to 1,681 s each on 4 vCPUs (AMD EPYC).", "r²SCAN relaxation of the glass in our DFT code, 6 runs (110 atoms): 153 to 321 s each on 16 vCPUs (AMD EPYC, Intel Xeon).", "levels of the glass in our DFT code, once with HSE06 and twice with dielectric-dependent PBE0, 6 runs (110 atoms): 190 to 351 s each on 16 vCPUs (AMD EPYC).", "melt and quench of the film with PET-MAD, 16 runs (140 atoms): 858 to 1,289 s each on 4 vCPUs (Intel Xeon).", "relaxation of the sheet on the film with PET-MAD and D3, 16 runs (176 atoms): 309 to 745 s each on 4 vCPUs (AMD EPYC, Intel Xeon).", "r²SCAN+rVV10 relaxation of the stack in our DFT code, 16 runs (176 atoms): 89 to 219 s each on 16 vCPUs (AMD EPYC, Intel Xeon)."]}